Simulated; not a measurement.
{"formula": "YPdSi", "space_group": "Pmmn", "property": "surface energy and work function", "of": {"face": "(0 1 0)", "terminations": ["Pd, with Si at 0.12 Å beneath it as cut", "2 Y, with Pd at 1.33 Å beneath it as cut"]}, "method": {"name": "r²SCAN on a slab", "program": "dft", "known_error": "In our r²SCAN tests, work functions were 0.2 eV too low on average and up to 0.7 (37 faces of 16 crystals), and five elements' mean surface energies within 21% of measurement; compounds' are untested."}, "notes": ["The surface stress is rough: in our test on one face of a metal, it went from 0.8 to 1.9 N/m with the mesh and the thickness.", "The cut breaks 18.7 Y–Pd (2.90 to 3.12 Å), 18.7 Y–Si (3.00 to 3.20 Å), 6.2 Pd–Si (2.78 Å) and 6.2 Y–Y (3.53 to 3.58 Å) bonds per nm², for the two new faces together.", "The slab's two sides differ, so its energy and stress are their means, and any pair of numbers is in the order of the terminations.", "The slab is bare and stoichiometric. A learned potential (PET-OMat) chose its cut and starting positions, from which r²SCAN relaxed it, with its middle held. A reconstruction may have been missed, and no other thickness was tried."], "values": {"mean_surface_energy_J_per_m2": 1.69, "work_function_eV": [4.97, 3.14], "mean_tensile_surface_stress_averaged_over_directions_N_per_m": 1.7, "outer_atoms_move_out_from_slab_middle_A": [{"Pd": -0.23}, {"Y": -0.08}]}, "structure": {"origin_choice": 2, "cell": {"a": 4.322, "b": 13.996, "c": 7.437}, "sites": [["Y", "2a", 0.25, 0.25, 0.1995], ["Y", "2b", 0.25, 0.75, 0.2081], ["Y", "4e", 0.25, 0.002, 0.2891], ["Pd", "4e", 0.25, 0.1419, 0.5762], ["Pd", "4e", 0.25, 0.5947, 0.9186], ["Si", "4e", 0.25, 0.1036, 0.9077], ["Si", "4e", 0.25, 0.6576, 0.5904]], "relaxed_in": "r²SCAN", "starting_structure": "a calculated one from the Materials Project", "slab": {"atoms": 24, "thickness_A": 14.0, "surface_cell": {"a": 4.32, "b": 7.44, "gamma": 90.0}}}, "ground_state": {"method": "r²SCAN", "program": "dft", "energy_above_hull_meV_per_atom": 0, "magnetic_order": "none"}, "notes_on_the_results": {"notes": ["Another cut of this face gives 1.56 J/m²."]}, "run_times": {"this_property": ["The learned potential PET-OMat, first guess at the structure, which DFT may not use (24 atoms): 10 s on 4 vCPUs (AMD EPYC).", "The learned potential PET-OMat, screening and relaxations of candidate slabs, 4 runs: from 50 s (at most 112 atoms, 1 face) to 4.8 min (at most 112 atoms, 12 faces) on 16 vCPUs (AMD EPYC), summing to 9.2 min.", "r²SCAN relaxation in a fixed cell, 5 runs (cell with vacuum): from 27 s (24 atoms, 45 k-points, 5 steps) to 94 s (72 atoms, 18 k-points, 6 steps) on 16 vCPUs (AMD EPYC), summing to 4.5 min.", "r²SCAN single point, 8 runs: from 26 s (24 atoms, 104 k-points, cell with vacuum) to 82 s (72 atoms, 39 k-points, cell with vacuum) on 16 vCPUs (AMD EPYC), summing to 6.6 min.", "Together these used 5.4 vCPU-hours.", "These runs were for 5 cuts of its faces together."]}}